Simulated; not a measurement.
{"molecule": "Au(PH3)", "what": "How (phosphine)gold ionises, takes up an electron and breaks into ions, in the gas", "formula": "H3AuP", "ligands": {"PH3": "phosphine"}, "about": "Each species is calculated as one molecule in vacuum, in its lowest form found. Molecules are chosen to fill series, and some have never been made.", "series": ["The ions of M(PH3), in the gas", "The ions of AuL (L neutral), in the gas", "Ions by the loss of PH3 from M(PH3), in the gas", "Ions by the loss of L from AuL (L neutral), in the gas"], "method": {"program": "PySCF 2.15.1, with density fitting. Our own code converges most of its orbitals, by direct minimisation, moves the atoms, and does some of its sums in a faster order.", "structures": "Relaxed in ωB97X-D3(BJ) and def2-TZVP (def2-SVP on C and H past 12 atoms), with core potentials beyond Kr, and with diffuse s and p functions for an anion. Differences of its forces gave the harmonic vibrations. Hirshfeld's charges and spins rest on spherical, spin-restricted Hartree–Fock atoms in their ground configurations, with fractional fillings.", "search": "A neutral's shapes, conformers and spins were searched with the learned potential OrbMol-v2, and then with DFT. Each ion was relaxed in its likely spins, first in def2-SVP, from the neutral's structure, from forms that the potential proposed and, with up to 8 atoms, from stretched and bent ones. It's the lowest form that any start reached, even if its bonds changed. Other isomers weren't searched for, and may lie lower.", "energies": "Differences of single points on those structures, with all electrons and scalar relativity (X2C), in x2c-TZVPPall with diffuse s, p and d functions (on H, x2c-TZVPall with a diffuse s). Each electronic state is the lowest found in ωB97X-D3(BJ), and the other methods start from it. Open shells are unrestricted, and so is a singlet where that was found to lower it. The main method is ωB97M-V, whose VV10 term is added after convergence, and B2GP-PLYP is a double hybrid. Each species has the spin that is lowest in ωB97M-V, unless all three other functionals put another lower. PBE0, and r²SCAN more so, tend to spread a hole or an extra electron too widely, which makes such ions too stable. An anion counts only if it holds its electron, in ωB97M-V and at its own structure, since the energy of one that doesn't depends on the basis.", "CCSD(T)": "On BHandHLYP's determinant of the same state, in x2c-QZVPPall with diffuse s to f functions (on H, x2c-TZVPPall with diffuse s and p). The empty orbitals are cut to the natural ones with fillings over about 10⁻⁴, and MP2 adds the rest. The valence is correlated, with the outer core of groups 1 to 12 and the filled d shell of groups 13 and 14. It isn't extrapolated to a complete basis.", "shared_terms": "Every method's value includes the same spin–orbit shift, from two-component X2C with Boettger's screening, in a split-valence basis, with 30% exact and 70% non-collinear Slater exchange, whose spin part is scaled where a transition metal's spin would otherwise change. In tests that scaling itself lowered a state by up to 0.14 eV (2% of an ionisation energy), and which states had it isn't recorded. The shift can also miss much of a degenerate level's lowering, which matters most in small radicals of heavy metals. Adiabatic values and thresholds are for 0 K, with the same unscaled zero-point energies. Vertical ones have none. An affinity is positive where the anion lies below the neutral.", "neutrals_whose_search_was_refined_in_PBE0-D3(BJ)_in_dft": ["PH3"]}, "checks_against_measurements": ["On 24 measured vertical ionisation energies of transition metals' compounds (d⁰ and d¹⁰ halides and oxides, metallocenes and two carbonyls), ωB97M-V is off by a mean of 0.22 eV (2.3%), which passes the limit of 5% that was set beforehand, as do its trends. It had no case like this one, so this counts as unchecked.", "On 23 measured adiabatic ionisation energies of transition metals' compounds (small oxides, carbonyls, Cp compounds and three monofluorides), ωB97M-V is off by a mean of 0.22 eV (2.9%), which passes the limit of 5% that was set beforehand, as do its trends. It had no case like this one, so this counts as unchecked.", "On 36 measured adiabatic electron affinities of transition metals' compounds (mostly oxides and carbonyls, with only two halides), ωB97M-V is off by a mean of 0.20 eV (9.8%), which passes the limit of 12% that was set beforehand, as do its trends. It had no case like this one, so this counts as unchecked.", "On 14 measured vertical detachment energies (two thirds of them of metal halides' closed-shell anions), ωB97M-V is off by a mean of 0.13 eV (2.7%), but that is too few to judge. It gave no value for 1 more. Its mean signed error is -2.0%, and its largest is 0.22 eV. Its differences between related molecules are 17% off, and 5 of the 5 that are clearly not zero have the right sign. The other methods' mean errors are PBE0-D3(BJ) 11.1% on 14, r²SCAN-D4 15.0% on 14, B2GP-PLYP-D3(BJ) 5.4% on 14, CCSD(T) 1.2% on 14.", "On 16 measured thresholds of dissociative ionisation (of halomethanes, three hydrides and three carbonyls), ωB97M-V is off by a mean of 0.25 eV (2.1%), which passes the limit of 3% that was set beforehand, as do its trends. It had no case like this one, so this counts as unchecked.", "Vertical affinities and the other thresholds have no check of their own."], "check_of_the_search": "120 of these molecules, of up to 25 atoms, were drawn at random and calculated again from other starts, with twice the search. Of 63 main-group ones, 59 kept their ionisation energies and adiabatic affinity within 0.05 eV (about 0.5% of an ionisation energy), and in 1 a value changed by over 0.2 eV or only one search found the ion. Of 57 with a transition metal, 54 kept their ionisation energies and adiabatic affinity within 0.05 eV (about 0.5% of an ionisation energy), and in none a value changed by over 0.2 eV or only one search found the ion.", "check_in_a_second_code": "Psi4 1.11 repeated ωB97M-V's single points for 56 small molecules drawn at random, from its own first guess and with no search for the electronic state. Of 99 adiabatic ionisation energies and affinities, 88 agree within 0.02 eV (about 0.2% of an ionisation energy, or 1% of an affinity), and 9 differ by over 0.1 eV. In 8 of those Psi4's total energies are the higher, as they would be if it stopped in a higher state. The median difference is 0.3 meV. ", "doubts": ["Some of these results are doubtful; see the notes after them."], "ionisation": {"vertical_ionisation_energy": {"eV": {"ωB97M-V": 6.52, "PBE0-D3(BJ)": 6.7, "r²SCAN-D4": 6.91, "B2GP-PLYP-D3(BJ)": 6.68, "CCSD(T)": 6.71}, "agreement": "They agree on its sign, and span 0.39 eV (6% of ωB97M-V's).", "of_which_eV": {"spin–orbit": 0.03}}, "adiabatic_ionisation_energy": {"eV": {"ωB97M-V": 6.43, "PBE0-D3(BJ)": 6.56, "r²SCAN-D4": 6.72, "B2GP-PLYP-D3(BJ)": 6.51, "CCSD(T)": 6.55}, "agreement": "They agree on its sign, and span 0.29 eV (5% of ωB97M-V's).", "of_which_eV": {"zero-point": 0.05, "spin–orbit": 0.02}}, "the_ion's_relaxation_from_the_neutral's_structure_in_ωB97M-V_eV": -0.14, "the_orbital_that_is_emptied_in_ωB97M-V": {"percent_on": {"Au 6s": 68, "P 3p": 12, "P 3s": 9, "beyond the free atoms' filled and partly filled shells": 7}, "rms_radius_Å": 2.0, "without_that_electron_it_is_a": "singlet"}}, "attachment": {"vertical_electron_affinity": {"eV": {"ωB97M-V": 0.58, "PBE0-D3(BJ)": 0.72, "r²SCAN-D4": 0.75, "B2GP-PLYP-D3(BJ)": 0.78, "CCSD(T)": 0.83}, "agreement": "They agree on its sign, and span 0.25 eV (43% of ωB97M-V's).", "of_which_eV": {"spin–orbit": 0.03}}, "anion's_vertical_detachment_energy": {"eV": {"ωB97M-V": 1.94, "PBE0-D3(BJ)": 2.13, "r²SCAN-D4": 2.33, "B2GP-PLYP-D3(BJ)": 2.23, "CCSD(T)": 2.36}, "agreement": "They agree on its sign, and span 0.42 eV (22% of ωB97M-V's).", "of_which_eV": {"spin–orbit": 0.03}}, "the_extra_electron's_orbital_in_the_relaxed_anion_in_ωB97M-V": {"percent_on": {"Au 6s": 92, "H 1s": 4}, "rms_radius_Å": 2.1, "without_that_electron_it_is_a": "doublet"}}, "breaking": {"a_threshold_is": "The least energy that an electron has to bring, for two parts at rest in their lowest forms. An ion can appear later than that, since no barrier or rate of breaking is calculated, and attachment happens only at the molecule's resonances, which aren't calculated either. A negative threshold means that the step gives out energy. To break a bond into neutrals or an ion pair, an electron usually has to excite the molecule first, which can take several eV more than the energy given. Only the breaks that are listed were calculated, and another, such as one within a ligand or the loss of H2 or HX, may need less.", "breaks": [{"parts": [{"species": "Au", "name": "gold atom", "spins": {"Au": "doublet", "Au⁺": "singlet", "Au⁻": "singlet"}, "in_ωB97M-V_eV": {"adiabatic ionisation energy": 8.91, "adiabatic electron affinity": 1.87}}, {"species": "PH3", "name": "phosphine", "spins": {"PH3": "singlet", "PH3⁺": "doublet"}, "in_ωB97M-V_eV": {"adiabatic ionisation energy": 9.85}, "notes": ["No form of PH3⁻ was found that holds its electron and lies less than 1 eV above PH3, in ωB97X-D3(BJ) and without zero-point energy."]}], "thresholds": [{"bond dissociation energy at 0 K": "Au(PH3) → Au + PH3", "eV": {"ωB97M-V": 0.73, "PBE0-D3(BJ)": 0.92, "r²SCAN-D4": 1.18, "B2GP-PLYP-D3(BJ)": 0.91, "CCSD(T)": 0.86}, "agreement": "They agree on its sign, and span 0.45 eV (62% of ωB97M-V's).", "of_which_eV": {"zero-point": -0.05, "spin–orbit": 0.07}}, {"dissociative ionisation": "e⁻ + Au(PH3) → Au⁺ + PH3 + 2 e⁻", "eV": {"ωB97M-V": 9.63, "PBE0-D3(BJ)": 10.2, "r²SCAN-D4": 10.78, "B2GP-PLYP-D3(BJ)": 10.15, "CCSD(T)": 10.02}, "agreement": "They agree on its sign, and span 1.15 eV (12% of ωB97M-V's).", "of_which_eV": {"zero-point": -0.05, "spin–orbit": 0.1}}, {"dissociative ionisation": "e⁻ + Au(PH3) → Au + PH3⁺ + 2 e⁻", "eV": {"ωB97M-V": 10.57, "PBE0-D3(BJ)": 10.64, "r²SCAN-D4": 10.86, "B2GP-PLYP-D3(BJ)": 10.6, "CCSD(T)": 10.67}, "agreement": "They agree on its sign, and span 0.29 eV (3% of ωB97M-V's).", "of_which_eV": {"zero-point": -0.06, "spin–orbit": 0.07}}, {"dissociative attachment": "e⁻ + Au(PH3) → Au⁻ + PH3", "eV": {"ωB97M-V": -1.15, "PBE0-D3(BJ)": -1.13, "r²SCAN-D4": -1.09, "B2GP-PLYP-D3(BJ)": -1.23, "CCSD(T)": -1.42}, "agreement": "They agree on its sign, and span 0.33 eV (29% of ωB97M-V's).", "of_which_eV": {"zero-point": -0.05, "spin–orbit": 0.04}}, {"ion pair": "e⁻ + Au(PH3) → Au⁻ + PH3⁺ + e⁻", "eV": {"ωB97M-V": 8.7, "PBE0-D3(BJ)": 8.59, "r²SCAN-D4": 8.59, "B2GP-PLYP-D3(BJ)": 8.46, "CCSD(T)": 8.39}, "agreement": "They agree on its sign, and span 0.31 eV (4% of ωB97M-V's).", "of_which_eV": {"zero-point": -0.06, "spin–orbit": 0.04}}]}], "notes": ["In ωB97M-V the lowest dissociative ionisation here is e⁻ + Au(PH3) → Au⁺ + PH3 + 2 e⁻, at 9.63 eV. It's the lowest in the other methods too."]}, "structures": [{"species": "Au(PH3)", "spin": "doublet", "⟨S²⟩_in_ωB97M-V": 0.75, "starts_relaxed": {"by the learned potential": 32, "by DFT": 5}, "in_ωB97X-D3(BJ)": {"parts": [{"part": "Au", "count": 1, "Hirshfeld_charge_e": -0.17, "Hirshfeld_spin": 0.83}, {"part": "PH3", "count": 1, "distances_Å": {"Au–P": 2.339}, "Hirshfeld_charge_e": 0.17, "Hirshfeld_spin": 0.17}], "zero_point_energy_eV": 0.714, "harmonic_wavenumbers_cm⁻¹": "252 253 254 1004 1141 1141 2484 2498 2498", "atoms_Å": "Au 0.000 0.000 0.000; P 1.452 1.833 0.083; H 2.081 2.267 -1.100; H 2.595 1.773 0.903; H 0.964 3.080 0.516"}}, {"species": "Au(PH3)⁺", "spin": "singlet", "spins_relaxed": ["singlet", "triplet"], "starts_relaxed": {"by the learned potential": 14, "by DFT": 4}, "in_ωB97X-D3(BJ)": {"parts": [{"part": "Au", "count": 1, "Hirshfeld_charge_e": 0.49}, {"part": "PH3", "count": 1, "distances_Å": {"Au–P": 2.242}, "Hirshfeld_charge_e": 0.51}], "zero_point_energy_eV": 0.768, "harmonic_wavenumbers_cm⁻¹": "356 552 554 993 1116 1117 2548 2573 2573", "atoms_Å": "Au 0.000 0.000 0.000; P 1.446 1.710 0.120; H 2.008 2.067 -1.110; H 2.543 1.466 0.953; H 0.885 2.894 0.611"}}, {"species": "Au(PH3)⁻", "spin": "singlet", "spins_relaxed": ["singlet", "triplet"], "starts_relaxed": {"by the learned potential": 20, "by DFT": 7}, "in_ωB97X-D3(BJ)": {"parts": [{"part": "Au", "count": 1, "Hirshfeld_charge_e": -0.78}, {"part": "PH3", "count": 1, "distances_Å": {"Au–P": 3.058}, "Hirshfeld_charge_e": -0.22}], "zero_point_energy_eV": 0.685, "harmonic_wavenumbers_cm⁻¹": "63 294 296 1020 1098 1139 2176 2481 2491", "atoms_Å": "Au 0.000 0.000 0.000; P 1.407 -1.739 2.085; H 1.837 -2.322 3.346; H 1.588 -0.424 2.559; H 0.046 -1.825 2.439"}}], "notes_on_the_results": {"doubts": ["ωB97M-V is 0.42 eV from CCSD(T) for the anion's vertical detachment energy (and over 0.35 eV for 1 threshold), so the main value is unsure."]}, "run_times": ["search over shapes, conformers and spins, with the learned potential OrbMol-v2 (5 atoms): 15 s on 4 vCPUs (AMD EPYC).", "ωB97X-D3(BJ) relaxations of a neutral species, with its vibrations, and its single points in four functionals and with spin–orbit coupling, and its ions at that structure, its Hartree–Fock orbitals and its dipole in small fields, in PySCF, 3 runs (1 to 5 atoms): 26 to 333 s each on 4 vCPUs (AMD EPYC).", "CCSD(T) in a quadruple-zeta basis, in PySCF, 6 runs (5 atoms): 65 to 229 s each on 8 vCPUs (AMD EPYC, Intel Xeon).", "search over the ions' shapes, conformers and spins, with the learned potential OrbMol-v2, 2 runs (4 to 5 atoms): 14 to 30 s each on 4 vCPUs (AMD EPYC).", "ωB97X-D3(BJ) relaxations of a cation, with its vibrations, and its single points in four functionals and with spin–orbit coupling, in PySCF, 3 runs (1 to 5 atoms): 25 to 188 s each on 4 vCPUs (AMD EPYC).", "ωB97X-D3(BJ) relaxations of an anion, with its vibrations, and its single points in four functionals and with spin–orbit coupling, in PySCF, 2 runs (1 to 5 atoms): 75 to 420 s each on 4 vCPUs (AMD EPYC).", "CCSD(T) in a quadruple-zeta basis, in PySCF, 5 runs (1 to 4 atoms): 8 to 85 s each on 4 vCPUs (AMD EPYC).", "ωB97X-D3(BJ) relaxations of an anion, in PySCF (4 atoms): 18 s on 4 vCPUs (AMD EPYC)."]}